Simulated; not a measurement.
{"material": "amorphous Si₃N₄", "defect": "Pt in place of Si", "method": "These results are calculated by density functional theory, in the hybrid HSE06 unless a key names another functional. The film is modelled by 6 periodic cells, with no surface, which were chosen from 32 for a low energy, a wide gap and few dangling bonds. First learned NEP potentials quenched them from the melt at about 20 K/ps and a chosen density, with springs against gas molecules, and the learned PET-MAD-S 1.6 annealed those. r²SCAN then aged each by keeping whichever of over 100 local disturbances lowered it, and r²SCAN+rVV10 relaxed it to zero stress. Plain r²SCAN then relaxed its atoms once more. Each site is a random Si atom of a cell. The film only relaxes about the defect, and isn't melted or annealed with it, so an impurity that was there during growth may be bonded otherwise. Our plane-wave PAW DFT code relaxed each charge at fixed volume and spin, first in r²SCAN (500 eV) from distorted starts and from the neighbouring charges' structures, and then in HSE06 (450 eV) from the best of those, at Γ. Spin–orbit coupling and zero-point motion are left out. Charged cells have Kumagai and Oba's correction, and vertical levels that of Gake et al., both in our own code, with the film's dielectric constants from perturbation theory in r²SCAN, at Γ in one to three of its cells.", "known_error": "In our tests, mostly on vacancies, H and main-group guests in oxides and nitrides, a site's thermodynamic level in HSE06 moved by 0.05 eV in VASP at the same structures (root mean square), by 0.2 in a cell four times as large, and by 0.2 with 60% more starts, which moved a mean of six sites by 0.1. Most hardly moved, and a few by 1 eV or more. Those starts moved HSE06's vertical levels by 0.4 eV, and formation energies in both HSE06 and r²SCAN by 0.2, apart from two sites in Si₃N₄. Where we compared them, HSE06's gaps of such cells lay from about 1.5 eV under measured ones (SiO₂ and AlN) to about 1 over (Nb₂O₅), so whether a level near an edge is in a real film's gap isn't settled.", "check_against_measurements": "We found no measured level of an identified defect in an amorphous nitride. In HSE06, eleven vertical levels in amorphous oxides were 0.9 eV from measured absorption, photoemission and detrapping energies (root mean square), which misses our bar of 0.6, though an absorption also has the attraction that these leave out. The error in a change was 1.2 eV, against 2.1 for predicting none. HSE06's thermodynamic levels in two silicate glasses failed against redox potentials in melts: under 80% of pairs were in order, and changes were worse than predicting none. A melt compensates each charge and these cells don't, and the errors follow the defect's charge, by about 1 eV for each unit.", "definitions": "A level is the Fermi level at which two relaxed charges are equal in energy, whatever barrier lies between them. A vertical level keeps the atoms of its first charge, and has no attraction between electron and hole. Each method's edges are its own highest filled and lowest empty levels of the same cell with nothing added. They can be tail states, and they and the film's own traps can lie on the miscoordinated atoms that a fast quench leaves. U is the level at which a charge gains an electron less that at which it loses one. It is given only at sites where every carrier is on or beside the defect, and the spin on the Pt changes in both steps with no bond between anions made or broken, so its mean needn't be the difference of the mean levels. A carrier counts as spread if under about half of it lies in a sphere of 15 atoms' volume. So small a cell can't hold a shallow, hydrogen-like state. A state with no unpaired electron is spin-restricted. Each method has its own state of each charge, which is the lowest that it found, except that one with a spread carrier has to be 0.7 eV lower to count, and one with a carrier trapped elsewhere 0.5 eV. Charges that weren't tried can be lower, as the film itself can trap further carriers. A bond is any contact within 0.45 Å of the covalent radii's sum that no third atom bridges at over 80°. Formation energies have the Fermi level at the method's own valence edge, and exchange atoms with fcc Pt and Si. They leave out what the glass itself gained, where undoing the defect shows a gain. If the Pt held all the change, its formal valence would be the charge plus 4. An atom's spin or share is that in its Voronoi cell.", "charges_tried": ["+1", "0", "−1", "−2", "−3"], "charges_left_out_as_too_large_for_the_cell": ["−4"], "site": "4 of 6", "place_angstrom": [2.38, 0.58, 3.5], "bonds_of_the_Si_that_was_there_in_r2scan": "N at 1.75, N at 1.75, N at 1.77, N at 1.79 Å", "the_host_cells_atoms_by_number_of_bonds_in_r2scan": {"N": {"2": 3, "3": 56, "4": 5}, "Si": {"4": 46, "5": 2}}, "structure_before_relaxing_made_from_the_r2scan_host": {"lattice_angstrom": [[10.895, -0.11, -0.23], [-0.111, 10.593, 0.037], [-0.231, 0.037, 10.568]], "positions_angstrom": {"N1": [8.18, 4.23, 0.93], "N2": [6.52, 0.1, 9.46], "N3": [7.82, 9.2, 4.79], "N4": [3.16, 2.53, 0.58], "N5": [0.16, 4.86, 8.09], "N6": [5.73, 0.32, 6.84], "N7": [5.23, 3.56, 2.25], "N8": [5.9, 0.13, 4.06], "N9": [1.57, 10.33, 7.78], "N10": [7.11, 6.58, 0.59], "N11": [5.29, 4.15, 7.15], "N12": [2.09, 9.65, 10.44], "N13": [7.27, 9.54, 2.02], "N14": [4.32, 7.58, 6.56], "N15": [3.23, 3.65, 5.17], "N16": [2.48, 4.24, 2.72], "N17": [7.47, 2.34, 8.16], "N18": [1.25, 0.19, 2.22], "N19": [9.86, 2.35, 6.88], "N20": [9.54, 6.27, 9.98], "N21": [8.59, 1.46, 0.4], "N22": [4.88, 6.47, 9.06], "N23": [1.02, 7.09, 6.51], "N24": [9.58, 3.28, 4.01], "N25": [4.81, 5.26, 4.49], "N26": [6.9, 1.74, 2.34], "N27": [1.92, 1.7, 6.45], "N28": [6.91, 8.38, 7.76], "N29": [8.71, 10.39, 7.96], "N30": [4.51, 9.2, 8.72], "N31": [4.66, 8.19, 0.63], "N32": [4.71, 6.1, 1.79], "N33": [8.92, 7.16, 2.11], "N34": [7.29, 5.13, 8.63], "N35": [2.18, 9.92, 4.8], "N36": [9.76, 3.53, 9.56], "N37": [10.87, 2.75, 1.55], "N38": [7.17, 5.26, 3.31], "N39": [8.37, 8.78, 10.25], "N40": [5.85, 2.62, 10.38], "N41": [7.79, 4.11, 5.99], "N42": [1.22, 1.8, 4.05], "N43": [1.27, 2.48, 8.97], "N44": [5.33, 8.03, 3.6], "N45": [9.33, 7.93, 6.5], "N46": [3.6, 4.05, 9.38], "N47": [-0.28, 8.82, 8.97], "N48": [2.66, 8.55, 2.48], "N49": [1.31, 4.8, 0.21], "N50": [10.42, 10.21, 5.78], "N51": [2.99, 6.85, 4.39], "N52": [9.47, 0.51, 3.03], "N53": [5.72, 2.46, 4.88], "N54": [2.82, 5.52, 7.28], "N55": [0.02, 5.5, 2.73], "N56": [2.38, 7.81, 8.79], "N57": [3.78, 1.49, 3.0], "N58": [8.13, 1.24, 5.53], "N59": [3.88, 1.31, 8.79], "N60": [9.49, 5.95, 4.81], "N61": [0.95, 4.51, 5.32], "N62": [0.29, 7.95, 4.06], "N63": [0.25, 8.2, 1.18], "N64": [6.75, 6.78, 5.57], "Si65": [7.53, 9.54, 8.91], "Si66": [2.08, 3.61, 10.06], "Si67": [6.29, 0.96, 5.51], "Si68": [5.5, 5.11, 2.94], "Si69": [5.27, 7.87, 7.98], "Si70": [10.62, 7.15, 2.35], "Si71": [8.03, 5.71, 1.96], "Si72": [4.94, 7.01, 5.02], "Si73": [5.34, 6.65, 0.23], "Si74": [1.35, 0.1, 6.06], "Si75": [7.65, 8.09, 6.18], "Si76": [7.79, 5.53, 4.99], "Si77": [4.2, 5.05, 8.19], "Si78": [5.13, 0.16, 8.33], "Si79": [10.46, 7.28, 5.35], "Si80": [6.63, 3.06, 1.33], "Si81": [-0.21, 3.17, 8.38], "Si82": [4.85, 3.74, 5.55], "Si83": [8.1, 0.59, 1.91], "Si84": [1.75, 2.88, 5.28], "Si85": [2.02, 8.28, 4.08], "Si86": [7.11, 1.65, 9.69], "Si87": [3.44, 8.7, 9.91], "Si88": [10.62, 5.05, 9.49], "Si89": [6.99, 3.97, 7.55], "Si90": [8.9, 2.9, 5.45], "Si91": [9.89, 9.35, 7.28], "Si92": [9.53, 2.9, 0.5], "Si93": [7.93, 5.56, 10.0], "Si94": [7.91, 8.21, 1.15], "Si95": [9.12, -0.08, 4.68], "Si96": [0.98, 4.37, 1.87], "Si97": [1.35, 9.15, 8.96], "Si98": [4.19, 7.75, 2.26], "Si99": [2.68, 7.22, 7.19], "Si100": [3.54, 2.98, 2.14], "Si101": [11.0, 1.32, 2.58], "Si102": [2.93, 5.1, 4.26], "Si103": [5.48, 1.63, 3.37], "Si104": [6.51, 9.3, 3.63], "Si105": [1.56, 9.36, 1.39], "Si106": [1.18, 5.39, 6.84], "Si107": [2.27, 1.35, 8.1], "Si108": [10.42, 4.69, 4.07], "Si109": [8.53, 1.32, 7.27], "Si110": [9.9, 7.98, 10.1], "Si111": [4.21, 2.55, 9.93], "Pt112": [2.38, 0.58, 3.5]}}, "gap_in_hse06_ev": 4.14, "gap_in_r2scan_ev": 3.26, "levels": [{"charges": "+1/0", "above_valence_edge_in_hse06_ev": 1.01, "below_conduction_edge_in_hse06_ev": 3.12, "above_valence_edge_in_r2scan_ev": 0.37}, {"charges": "0/−1", "above_valence_edge_in_hse06_ev": 1.58, "below_conduction_edge_in_hse06_ev": 2.56, "above_valence_edge_in_r2scan_ev": 1.06}, {"charges": "−1/−2", "above_valence_edge_in_hse06_ev": 2.07, "below_conduction_edge_in_hse06_ev": 2.07, "above_valence_edge_in_r2scan_ev": 1.6}, {"charges": "−2/−3", "above_valence_edge_in_hse06_ev": 3.17, "below_conduction_edge_in_hse06_ev": 0.97, "above_valence_edge_in_r2scan_ev": 2.44}], "vertical_levels": [{"from_charge": "+1", "to_charge": "0", "above_valence_edge_in_hse06_ev": 2.37, "below_conduction_edge_in_hse06_ev": 1.77}, {"from_charge": "0", "to_charge": "−1", "above_valence_edge_in_hse06_ev": 2.58, "below_conduction_edge_in_hse06_ev": 1.56}, {"from_charge": "−1", "to_charge": "0", "above_valence_edge_in_hse06_ev": 0.5, "below_conduction_edge_in_hse06_ev": 3.64}, {"from_charge": "−1", "to_charge": "−2", "above_valence_edge_in_hse06_ev": 3.15, "below_conduction_edge_in_hse06_ev": 0.99}, {"from_charge": "−2", "to_charge": "−1", "above_valence_edge_in_hse06_ev": 1.12, "below_conduction_edge_in_hse06_ev": 3.02}, {"from_charge": "−2", "to_charge": "−3", "above_valence_edge_in_hse06_ev": 4.77, "below_conduction_edge_in_hse06_ev": -0.63, "notes_on_hse06": ["Here it lies within the conduction band."]}, {"from_charge": "−3", "to_charge": "−2", "above_valence_edge_in_hse06_ev": 2.04, "below_conduction_edge_in_hse06_ev": 2.1}], "u_by_charge_in_hse06_ev": {"0": 0.56, "−1": 0.5, "−2": 1.09}, "states_in_hse06": [{"charge": "+1", "unpaired_electrons": 1, "carriers": "on or beside the defect", "lowest_of_the_charges_tried_at_fermi_levels": "below 1.01 eV", "formation_energy_in_r2scan_ev": 6.1, "correction_included_in_hse06_ev": 0.32, "bonds_of_the_added_Pt": "N at 1.91, N at 1.99, N at 2.01, N at 2.07, N at 2.19 Å", "atoms_with_most_spin": [{"atom": "N18", "spin": 0.62, "from_the_added_atom_angstrom": 1.9, "bonds": "Si at 1.75, Pt at 1.91 Å"}, {"atom": "Pt112", "spin": 0.23}], "other_minima": [{"uncorrected_energy_over_this_in_hse06_ev": 0.2, "unpaired_electrons": 1}, {"uncorrected_energy_over_this_in_hse06_ev": 0.89, "unpaired_electrons": 3, "carriers": "some trapped elsewhere in the film"}, {"uncorrected_energy_over_this_in_hse06_ev": 2.19, "unpaired_electrons": 3}], "unpaired_electrons_tried_in_either_method": [1, 3, 5], "starts": {"HSE06": 7, "r²SCAN": 23}, "largest_force_ev_per_angstrom": 0.018, "relaxed_positions_of_atoms_that_moved_over_0.15_angstrom": {"N9": [1.44, 10.39, 7.85], "N18": [1.14, 0.26, 2.04], "N23": [1.1, 7.06, 6.37], "N24": [9.72, 3.16, 4.01], "N31": [4.47, 8.11, 0.73], "N35": [2.01, 9.7, 5.05], "N48": [2.68, 8.89, 2.64], "N51": [2.87, 6.81, 3.91], "N57": [3.86, 1.56, 2.81], "Si72": [5.21, 6.99, 5.09], "Si85": [1.89, 8.22, 4.13], "Si98": [4.07, 7.65, 2.46], "Si101": [10.59, 1.9, 3.03], "Si102": [3.02, 5.1, 4.09], "Pt112": [2.44, 0.29, 3.45]}}, {"charge": "0", "unpaired_electrons": 0, "carriers": "on or beside the defect", "lowest_of_the_charges_tried_at_fermi_levels": "above 1.01 eV and below 1.58 eV", "formation_energy_in_r2scan_ev": 6.47, "bonds_of_the_added_Pt": "N at 1.85, N at 2.06, N at 2.06, N at 2.12 Å", "other_minima": [{"uncorrected_energy_over_this_in_hse06_ev": 0.08, "unpaired_electrons": 0}, {"uncorrected_energy_over_this_in_hse06_ev": 0.28, "unpaired_electrons": 2}], "unpaired_electrons_tried_in_either_method": [0, 2, 4], "starts": {"HSE06": 3, "r²SCAN": 19}, "largest_force_ev_per_angstrom": 0.017, "relaxed_positions_of_atoms_that_moved_over_0.15_angstrom": {"N8": [5.67, 0.16, 3.99], "N9": [1.07, 10.35, 7.95], "N23": [1.15, 7.11, 6.38], "N25": [4.92, 5.32, 4.58], "N30": [4.61, 9.12, 8.84], "N31": [4.47, 8.04, 0.76], "N35": [2.17, 9.72, 4.91], "N42": [1.0, 1.74, 4.28], "N45": [9.49, 8.14, 6.47], "N47": [-0.32, 8.66, 9.02], "N48": [2.65, 8.72, 2.62], "N50": [10.39, 10.37, 5.63], "N51": [2.85, 6.75, 3.95], "N57": [3.92, 1.69, 2.92], "N59": [3.78, 1.18, 8.8], "N64": [6.96, 6.82, 5.63], "Si72": [5.29, 6.98, 5.14], "Si74": [1.21, 0.4, 5.45], "Si75": [7.8, 8.21, 6.21], "Si85": [1.89, 8.18, 4.14], "Si91": [10.23, 9.59, 7.3], "Si98": [4.05, 7.53, 2.49], "Si102": [2.75, 5.05, 4.22], "Si103": [5.59, 1.82, 3.33], "Si107": [2.11, 1.23, 8.08], "Pt112": [3.21, 0.02, 3.27]}}, {"charge": "−1", "unpaired_electrons": 1, "carriers": "on or beside the defect", "lowest_of_the_charges_tried_at_fermi_levels": "above 1.58 eV and below 2.07 eV", "formation_energy_in_r2scan_ev": 7.52, "correction_included_in_hse06_ev": -0.01, "bonds_of_the_added_Pt": "N at 1.89, N at 2.12, N at 2.14, N at 2.42, N at 2.49 Å", "atoms_with_most_spin": [{"atom": "Pt112", "spin": 0.52}, {"atom": "N57", "spin": 0.18, "from_the_added_atom_angstrom": 1.9, "bonds": "Si at 1.66, Si at 1.68, Pt at 1.89 Å"}, {"atom": "N48", "spin": 0.11, "from_the_added_atom_angstrom": 2.4, "bonds": "Si at 1.74, Si at 1.75, Si at 1.78, Pt at 2.42 Å"}, {"atom": "N35", "spin": 0.1, "from_the_added_atom_angstrom": 2.1, "bonds": "Si at 1.71, Si at 1.74, Pt at 2.12 Å"}], "other_minima": [{"uncorrected_energy_over_this_in_hse06_ev": 0.55, "unpaired_electrons": 3}], "unpaired_electrons_tried_in_either_method": [1, 3], "starts": {"HSE06": 3, "r²SCAN": 28}, "largest_force_ev_per_angstrom": 0.039, "relaxed_positions_of_atoms_that_moved_over_0.15_angstrom": {"N7": [5.33, 3.65, 2.16], "N8": [5.67, 0.16, 4.0], "N9": [1.02, 10.37, 8.02], "N18": [1.4, 0.14, 2.32], "N35": [2.16, 9.66, 4.98], "N42": [0.99, 1.73, 4.3], "N45": [9.43, 8.13, 6.45], "N47": [-0.34, 8.62, 9.01], "N50": [10.39, 10.36, 5.64], "N57": [4.02, 1.67, 2.77], "N59": [3.78, 1.2, 8.8], "Si74": [1.23, 0.36, 5.44], "Si85": [1.97, 8.17, 4.18], "Si91": [10.21, 9.57, 7.3], "Si97": [1.25, 9.09, 9.08], "Si100": [3.61, 3.1, 2.01], "Si101": [11.15, 1.23, 2.61], "Si103": [5.61, 1.79, 3.31], "Si107": [2.09, 1.23, 8.09], "Pt112": [3.27, 0.05, 3.35]}}, {"charge": "−2", "unpaired_electrons": 0, "carriers": "on or beside the defect", "lowest_of_the_charges_tried_at_fermi_levels": "above 2.07 eV and below 3.17 eV", "formation_energy_in_r2scan_ev": 9.13, "correction_included_in_hse06_ev": 0.5, "bonds_of_the_added_Pt": "N at 1.95, N at 2.10, N at 2.10 Å", "other_minima": [{"uncorrected_energy_over_this_in_hse06_ev": 0.38, "unpaired_electrons": 2}], "unpaired_electrons_tried_in_either_method": [0, 2], "starts": {"HSE06": 3, "r²SCAN": 30}, "largest_force_ev_per_angstrom": 0.023, "relaxed_positions_of_atoms_that_moved_over_0.15_angstrom": {"N7": [5.33, 3.73, 2.09], "N9": [1.41, 10.39, 7.89], "N18": [0.79, 0.1, 1.73], "N26": [7.02, 1.83, 2.36], "N35": [2.14, 9.54, 5.23], "N42": [1.37, 1.57, 4.02], "N57": [4.04, 1.72, 2.84], "N63": [0.29, 8.02, 1.13], "Si84": [1.85, 2.72, 5.19], "Si100": [3.63, 3.1, 2.07], "Si101": [11.15, 1.15, 2.5], "Si103": [5.61, 1.76, 3.35], "Pt112": [3.14, 0.44, 4.01]}}, {"charge": "−3", "unpaired_electrons": 1, "carriers": "on or beside the defect", "lowest_of_the_charges_tried_at_fermi_levels": "above 3.17 eV", "formation_energy_in_r2scan_ev": 11.56, "correction_included_in_hse06_ev": 1.11, "bonds_of_the_added_Pt": "N at 1.97, N at 2.12, N at 2.44 Å", "atoms_with_most_spin": [{"atom": "Pt112", "spin": 0.6}, {"atom": "N18", "spin": 0.21, "from_the_added_atom_angstrom": 2.4, "bonds": "Si at 1.65, Si at 1.66, Pt at 2.44 Å"}], "unpaired_electrons_tried_in_either_method": [1, 3], "starts": {"HSE06": 2, "r²SCAN": 20}, "largest_force_ev_per_angstrom": 0.038, "relaxed_positions_of_atoms_that_moved_over_0.15_angstrom": {"N7": [5.29, 3.78, 2.04], "N9": [0.96, 10.4, 8.08], "N12": [2.06, 9.44, 10.47], "N18": [1.03, 0.11, 1.98], "N27": [2.0, 1.55, 6.45], "N35": [2.12, 9.45, 5.33], "N42": [1.08, 1.6, 4.24], "N45": [9.44, 8.11, 6.46], "N47": [-0.35, 8.57, 8.99], "N48": [2.58, 8.45, 2.55], "N50": [10.39, 10.37, 5.66], "N56": [2.41, 7.92, 8.58], "N57": [4.02, 1.71, 2.88], "N59": [3.77, 1.19, 8.81], "N63": [0.24, 8.04, 1.18], "Si74": [1.29, 0.26, 5.45], "Si85": [1.98, 8.22, 4.22], "Si91": [10.21, 9.56, 7.29], "Si97": [1.23, 9.05, 9.03], "Si98": [4.21, 7.9, 2.24], "Si99": [2.67, 7.31, 6.97], "Si100": [3.64, 3.07, 2.05], "Si101": [11.1, 1.18, 2.58], "Si107": [2.07, 1.21, 8.1], "Pt112": [3.35, -0.14, 2.7]}}]}